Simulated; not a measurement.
{"formula": "Co2IrPd", "space_group": "R-3m", "property": "magnetic ground state among collinear orders", "method": {"name": "r²SCAN", "program": "dft", "known_error": "On metals of V to Ni other than oxides and halides in our tests, it told rightly whether a magnet has a net moment or is an antiferromagnet in 82 of 96, made strong magnets' net moments 14% too large on average, and gave moments to 13 of 22 that have no magnetic order. Its competing phases and elements may have used any of our builds. Put on one zero, their energies agreed within 0.13 meV per atom in nine of ten, but about one magnetic run in fifty ended in another state."}, "notes": ["The moments are spins alone, and a site's is that within a sphere whose radius is about 0.4 of its atom's shortest bond.", "The values with spin–orbit coupling rest on a further run, with no atom moved and the spins started along c. All the others leave it out.", "Moments that are too large can reverse the polarisation's sign, as they do in iron.", "r²SCAN puts the magnetic metals Cr, Fe and Co too low in energy beside many of their compounds, so one that has been made can seem unstable, most of all where that element is among its competing phases.", "In our tests r²SCAN made most magnetic metals' net moments too large, a few by over half. A weak moment can be several times too large, and even a large one may not be real."], "caution": "Some of these results are doubtful; see the notes after them.", "structure": {"cell": {"a": 2.658, "c": 25.513}, "sites": [["Co", "6c", 0, 0, 0.2507], ["Ir", "3a", 0, 0, 0], ["Pd", "3b", 0, 0, 0.5]], "relaxed_in": "r²SCAN", "starting_structure": "a calculated one from the Alexandria database"}, "values": {"magnetic_order": "ferromagnetic", "kind_of_order_is_decided_in_this_method": true, "net_moment_μB_per_formula_unit": 4.94, "magnetisation_T": 1.11, "site_moments_μB": {"Co": 2.16, "Ir": 0.58, "Pd": 0.3}, "spin_polarisation_at_fermi_level_percent": -72, "with_spin_orbit": {"sizes_of_spin_moments_μB": {"Co": 2.15, "Ir": 0.54, "Pd": 0.31}, "net_spin_moment_μB_per_formula_unit": 4.88}, "without_it_on_the_same_k_points": {"sizes_of_spin_moments_μB": {"Co": 2.16, "Ir": 0.57, "Pd": 0.31}, "net_spin_moment_μB_per_formula_unit": 4.94}, "list_of_orders": [{"order": "parallel spins", "energy_meV_per_magnetic_atom": 0}, {"order": "spins opposed in none of the Co–Co pairs at 2.65 Å, all at 4.50 Å, none at 4.56 Å and none at 4.60 Å", "energy_meV_per_magnetic_atom": 13.8}, {"order": "spins opposed in none of the Co–Co pairs at 2.65 Å, all at 4.50 Å, all at 4.56 Å and none at 4.60 Å", "energy_meV_per_magnetic_atom": 55}, {"order": "spins opposed in none of the Co–Co pairs at 2.65 Å, none at 4.50 Å, all at 4.56 Å and none at 4.60 Å", "energy_meV_per_magnetic_atom": 59}]}, "ground_state": {"method": "r²SCAN", "program": "dft", "energy_above_hull_meV_per_atom": 89}, "notes_on_the_results": {"notes": ["By their coarse meshes of k-points, the list's energies can be several meV off.", "The polarisation is averaged over about 0.1 eV, and is negative since it favours the minority spin.", "This is the lowest state found from 11 collinear starts. The list's distances and energies, per Co, are from rougher runs with fewer k-points, on the structure relaxed from parallel spins. With the two compared states relaxed and with the full k-points, the best other state lies 8.5 meV per Co higher. The best other state turns over less often than the simplest orders do, as with two layers up and two down, or unevenly, as with one spin in four. Against parallel spins, the lowest of the simplest lies at +49 meV per Co with the full k-points. The list leaves out further states, from +154 up."]}}